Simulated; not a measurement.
{"formula": "Ba3CaAl8", "space_group": "R3m", "property": "electric field gradients and quadrupole couplings", "method": {"name": "r²SCAN", "program": "dft", "known_error": "In our tests on 74 crystals, 83 quadrupole couplings of various elements lay typically 10% from the measured ones, and within 25% four times in five, though small ones can be far off."}, "notes": ["The gradients are for atoms at rest. Vzz is the tensor's principal value of largest size. A coupling is the size of eQVzz/h, for the isotope's tabulated quadrupole moment Q (Stone, IAEA, INDC(NDS)-0833, 2021). A site's number counts its element's sites in the structure's order."], "caution": "Some of these results are doubtful; see the notes after them.", "structure": {"cell": {"a": 5.925, "c": 29.11}, "sites": [["Ba", "3a", 0, 0, 0], ["Ba", "3a", 0, 0, 0.125], ["Ba", "3a", 0, 0, 0.5], ["Ca", "3a", 0, 0, 0.6252], ["Al", "3a", 0, 0, 0.3132], ["Al", "3a", 0, 0, 0.8115], ["Al", "9b", 0.1667, 0.8333, 0.8979], ["Al", "9b", 0.1671, 0.8329, 0.3938]], "relaxed_in": "r²SCAN", "starting_structure": "a calculated one from the Alexandria database"}, "values": {"sites": {"Ba1": {"Vzz_1e21_V_per_m2": 2.47, "asymmetry": 0.0, "isotope": "137Ba", "quadrupole_coupling_size_MHz": 14.1, "highest_NQR_line_MHz": 7.06}, "Ba2": {"Vzz_1e21_V_per_m2": -0.7, "asymmetry": 0.0, "isotope": "137Ba", "quadrupole_coupling_size_MHz": 3.99, "highest_NQR_line_MHz": 1.99}, "Ba3": {"Vzz_1e21_V_per_m2": -2.48, "asymmetry": 0.0, "isotope": "137Ba", "quadrupole_coupling_size_MHz": 14.1, "highest_NQR_line_MHz": 7.07}, "Ca": {"Vzz_1e21_V_per_m2": -0.03}, "Al1": {"Vzz_1e21_V_per_m2": 0.41, "asymmetry": 0.0, "Vzz_axis": "along c", "isotope": "27Al", "quadrupole_coupling_size_MHz": 1.44, "highest_NQR_line_MHz": 0.431}, "Al2": {"Vzz_1e21_V_per_m2": 1.29, "asymmetry": 0.0, "Vzz_axis": "along c", "isotope": "27Al", "quadrupole_coupling_size_MHz": 4.57, "highest_NQR_line_MHz": 1.37}, "Al3": {"Vzz_1e21_V_per_m2": 0.88, "asymmetry": 0.27, "Vzz_axis": "at 28° to its shortest bond (to Al)", "isotope": "27Al", "quadrupole_coupling_size_MHz": 3.13, "highest_NQR_line_MHz": 0.926}, "Al4": {"Vzz_1e21_V_per_m2": 0.87, "asymmetry": 0.28, "Vzz_axis": "at 43° to its shortest bond (to Al)", "isotope": "27Al", "quadrupole_coupling_size_MHz": 3.09, "highest_NQR_line_MHz": 0.912}}}, "ground_state": {"method": "r²SCAN", "program": "dft", "energy_above_hull_meV_per_atom": 71, "magnetic_order": "none"}, "notes_on_the_results": {"notes": ["By Löwdin's projections, Al2's p orbital along the axis of Vzz holds 0.61 electrons, and the two across it 0.71 each on average; Al3's p orbital along the axis of Vzz holds 0.63 electrons, and the two across it 0.74 each on average; Al4's p orbital along the axis of Vzz holds 0.63 electrons, and the two across it 0.73 each on average. These counts move charge from anions to cations, so they compare only between sites with like neighbours, and to about 0.03 electron. In our tests an imbalance of under 0.2 electron followed the gradient poorly.", "At Ba1, Ba2, Ba3 and Ca, a coarser mesh of k-points may change the gradient by up to a quarter, or by 0.04 × 10²¹ V/m² where it is small.", "At Ca the asymmetry comes out as 0.00, and 43Ca's coupling and highest NQR line as 0.03 and 0.006 MHz. Only Vzz is given as a value, and it shows only that the gradient is near zero, since in a metal so small a one may be mostly the k-mesh's noise."]}, "run_times": {"this_property": ["r²SCAN single point with electric field gradients (12 atoms, 864 k-points): 13 s on 16 vCPUs (AMD EPYC).", "r²SCAN single point with electric field gradients (12 atoms, 338 k-points): 20 s on 4 vCPUs (AMD EPYC).", "r²SCAN single point (12 atoms, 338 k-points): 26 s on 4 vCPUs (AMD EPYC).", "Together these used 6.5 vCPU-minutes."]}}